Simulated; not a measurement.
{"formula": "Na4Cr3VO8", "space_group": "R-3m", "property": "refractive index and optical absorption", "method": {"name": "r²SCAN+U by independent particles, moved to HSE06's gap, without excitons, local fields, phonons or spin–orbit coupling", "program": "dft", "known_error": "We have no test on magnets, and in our tests on 54 other crystals with direct gaps over 1.2 eV, it missed the refractive index measured below the gap by 3% on average."}, "notes": ["In a magnet one shift for all transitions is crude, and those within an ion's own shell, which colour many such crystals, are missing. Its magnetic order, with its orbitals, has less symmetry than the given structure, and so adds to any difference between polarisations. Domains, or warmth, would average that part out.", "The onsets share the error of HSE06's gap. In our tests on 44 magnetic insulators of 3d metals, HSE06 missed the measured gap, mostly an edge of absorption, by 0.7 eV on average, and was usually too wide.", "The remaining notes are on the crystal's structure and ground state.", "In our tests on oxides, the gap in r²SCAN with a U missed measured ones by 0.5 eV on average, and was about as often too wide as too narrow.", "r²SCAN+U can choose the wrong magnetic order, or give one to a crystal that really has none."], "caution": "Some of these results are doubtful; see the notes after them.", "structure": {"cell": {"a": 5.973, "c": 15.919}, "sites": [["Na", "3a", 0, 0, 0], ["Na", "9e", 0.5, 0, 0], ["Cr", "9d", 0.5, 0, 0.5], ["V", "3b", 0, 0, 0.5], ["O", "6c", 0, 0, 0.2328], ["O", "18h", 0.1654, 0.8346, 0.0999]], "relaxed_in": "r²SCAN+U (U = 1 eV on Cr and 1 eV on V)", "starting_structure": "a calculated one from the Alexandria database"}, "values": {"refractive_index_at_long_wavelengths": 1.96, "electronic_permittivity": 3.84, "refractive_index_at_589_nm": 2.0, "refractive_index_at_589_nm_by_polarisation": {"across c": 2.06, "along c": 1.88}, "birefringence_at_long_wavelengths": 0.164, "birefringence_at_589_nm": 0.186, "abbe_number": 28, "onset_of_direct_absorption_at_1_per_μm_eV": 3.04, "onset_above_band_gap_eV": 0.12, "onset_of_direct_absorption_at_10_per_μm_eV": 5.03, "direct_absorption_at_589_nm_per_μm": 0, "efficiency_of_an_ideal_solar_cell_0.5_μm_thick_by_direct_absorption_percent": 1.2}, "ground_state": {"method": "r²SCAN+U", "program": "dft", "energy_above_hull_meV_per_atom": 5, "magnetic_order": "antiferromagnetic", "kind_of_order_is_decided_in_this_method": false}, "notes_on_the_results": {"notes": ["Every transition is moved up by 1.32 eV, which makes the least direct gap 2.96 eV, as in HSE06. The band gap in HSE06 is 2.93 eV, and without phonons nothing is absorbed between the two. The calculated cell, of 32 atoms, is nearly 8 copies of a smaller one, whose bands it folds together, so the least direct gap here may be an indirect gap of that smaller cell.", "The transition across r²SCAN+U's least direct gap is forbidden or nearly so: its Kane energy 2|p|²/m is under 0.01 eV. No transition at that point up to 3.0 eV higher has a mean Kane energy of 1 eV.", "Some polarisation reaches 1 per μm at 3.02 eV, but from 3.18 to 3.92 eV none does, and only at 4.15 eV do they all. By axis, it is first reached at 3.03 eV across c and 4.14 eV along c. In between, the strongest absorption falls back to 0.00 per μm, at 3.34 eV.", "Up to 10 eV, the mean ε₂, smoothed by 0.1 eV, has peaks of 0.59 at 4.3 eV and 6.3 at 8.2 eV.", "Sunlight (AM1.5G) offers 2.3 mA/cm² above the band gap of 2.93 eV, of which a film 500 nm thick on a mirror, with no reflection at its front, absorbs 0.5. With only the radiative loss of a perfect absorber with that gap, a film's efficiency would be 1.2%.", "The order of its spins splits polarisations that the given structure makes alike, so the spread of the onsets is unsure, and the birefringence may owe something to that order.", "A weaker band lies below the main absorption, and the onset at 1 per μm may be either's.", "The remaining notes are on the crystal's structure and ground state.", "The magnetic order is undecided, since the lowest states are too close to rank with confidence.", "The magnetic order is in doubt, since the runs that ranked the orders may have filled the orbitals differently.", "In its magnetic order, a distortion strains the crystal by up to 0.3% and shifts atoms by up to 0.01 Å, which is averaged out in the structure that is given."]}, "run_times": {"this_property": ["HSE06 single point with band energies (32 atoms, 24 k-points, bands at 6 k-points, spin-polarised): 2.5 min on 16 vCPUs (Intel Xeon).", "r²SCAN+U single point with independent-particle optics (32 atoms, 108 k-points, 258 bands, k·p interpolation between the k-points, spin-polarised): 3.8 min on 16 vCPUs (Intel Xeon).", "r²SCAN+U single point with independent-particle optics (32 atoms, 108 k-points, 1 k-point for the optics, 83 empty bands, spin-polarised): 3.2 min on 16 vCPUs (Intel Xeon).", "Together these used 2.5 vCPU-hours."]}}